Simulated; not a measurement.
{"title": "Dissociative adsorption, on bare MgO(100): SiMe₃(NMe₂) dissociates at its bond to NMe₂", "sort": "dissociative adsorption", "process": "Steps of this sort occur in an inhibitor's adsorption for area-selective deposition. These molecules and this surface are one of many combinations that were calculated for comparison, and need not be a working process.", "equation": "SiMe₃(NMe₂) → SiMe₃* + NMe₂*", "notation": "A star marks what is bound to the surface. Me is methyl and NMe₂ is dimethylamido.", "surface": "bare MgO(100)", "molecules": ["SiMe₃(NMe₂), (dimethylamino)trimethylsilane (DMATMS)"], "series": [{"series": "on several surfaces: SiMe₃(NMe₂) dissociates at its bond to NMe₂", "what_changes": "the surface", "here": "bare MgO(100)"}], "method": {"slab": "The slab was cut from the bulk crystal, with 3 planes, of which the lowest is held. Its back is bare and relaxed. The cell has r²SCAN+rVV10's own lattice constants. For this record DFT relaxed all but the 32 held atoms of the slab's 96 (Mg₄₈O₄₈), in a periodic cell of 11.87 by 11.87 Å at 90° (1.41 nm²) that is 25 Å high.", "dft": "Plane-wave PAW DFT in our DFT code, with a cutoff of 540 eV (around which the plane waves fade out), the Γ point alone, Gaussian smearing of 0.01 eV and a dipole correction. Each gas is one molecule in a box, at the same cutoff. Structures were converged on r²SCAN+rVV10's own forces, to 0.03 eV/Å unless a doubt says otherwise, by our optimiser, in which a learned potential only chooses the next point. Each energy is then a single point with a search for lower electronic states, magnetic ones included. The values in HSE06-D3(BJ), rev-vdW-DF2, RPBE and ωB97M-V are such single points on r²SCAN+rVV10's structures, and not those methods' own minima or saddles. RPBE has no dispersion term, so can put a state that dispersion binds, as it does a large adsorbed molecule, far too high.", "search": "Paths were searched with the potential PET-MAD (PET-MAD-S 1.6, learned from r²SCAN without spin), with D3(BJ) added. From 1 choice of reacting atoms it relaxed 202 poses with the bonds half made, tried to climb from 15 of them to saddles, and drove the bonds from 20 other starts, and found 20 paths, repeats included. A second learned potential made 125 further searches for saddles and relaxed 200 poses of the adsorbed gas. 2 of the lowest paths were then tried in DFT. The record gives one that runs downhill from the gas if there is one, and otherwise the lowest, preferring those without side reactions. Each saddle has a negative curvature in DFT, and was followed down on both sides. A lower path, or another reaction altogether, may exist. Any barrier between the gas and the path's start wasn't searched for in DFT.", "zero_point_terms": "They are harmonic, from the vibrations of 17 atoms at and around the reacting bonds, with all the others held. Each is for r²SCAN+rVV10's own states, and needn't suit a method whose value is between others. None is given for a value whose free molecule isn't wholly among those atoms. ", "warnings": "The optimiser's points go through the program's interface for dynamics, which can warn of a trajectory's energy whenever the search jumps to an unrelated structure. A real change of electronic state at a given structure shows against its single point, and is then listed as a doubt."}, "known_errors": ["This sort of step missed our check against measurements. Against 2 measured activation energies of water's and methanol's sticking on Si(001), with zero-point terms added, r²SCAN+rVV10 was off by 0.45 eV on average (123% of their mean size), and too low in each. On the same structures the error was 0.27 eV (74%) in HSE06-D3(BJ), 0.33 eV (92%) in rev-vdW-DF2, 0.15 eV (40%) in RPBE. An apparent activation energy of sticking is only a rough measure of the saddle's energy from the gas. No precursor was checked.", "In 97 random steps of this kind, searched with one potential, a second search with twice the tries found a path more than 0.1 eV lower, or one with no barrier, in 16, where barriers averaged 0.9 eV. Three slower ones hadn't ended, and neither search can find a mechanism that wasn't among its routes.", "On our structures, mostly of non-metals, VASP's single points repeated 133 of r²SCAN+rVV10's barriers to 0.008 eV on average (1% of their mean size), and 159 reaction energies to 0.012 eV (1%). A finer k-mesh moved such values by under 0.01 eV on average (under 1%), and by 0.17 eV at most.", "Energies are electronic ones, extrapolated to no smearing, with no zero-point, thermal or entropy terms and no spin–orbit coupling. They hold for this slab and coverage, and the slab's size wasn't varied for this case."], "doubts": ["Some of these results are doubtful; see the notes after them."], "reacting_bonds": {"site_and_mechanism": "with the molecule's Si brought to an O atom bonded to five Mg, and its N to a Mg atom bonded to five O, across the bond between those", "bonds_to_form": ["Si97–O90", "N111–Mg74"], "bonds_to_break": ["Si97–N111"], "bonds_free_to_break_or_stay": ["O90–Mg74"]}, "outcome": "One saddle was found on the path.", "values": [{"quantity": "barrier, for a part of the step", "definition": "The energy of the saddle less that of the path's start.", "eV": {"r²SCAN+rVV10": 1.31, "HSE06-D3(BJ)": 1.26, "rev-vdW-DF2": 1.32, "RPBE": 1.56, "ωB97M-V": 1.35}, "agreement": "The slab's 4 methods with dispersion span 0.09 eV, or 7% of r²SCAN+rVV10's value.", "zero_point_term_to_add_eV": {"r²SCAN+rVV10": -0.04}}, {"quantity": "saddle's energy from the gas, for a part of the step", "definition": "The energy of the saddle less that of the reactants apart. It's negative where the saddle lies below the gas's level.", "eV": {"r²SCAN+rVV10": 0.44, "HSE06-D3(BJ)": 0.13, "rev-vdW-DF2": 0.66, "RPBE": 2.13, "ωB97M-V": 0.4}, "agreement": "The slab's 4 methods with dispersion agree on the sign, and span 0.53 eV, or 120% of r²SCAN+rVV10's value. RPBE, without dispersion, has the same sign as r²SCAN+rVV10."}, {"quantity": "reverse barrier, for a part of the step", "definition": "The energy of the saddle less that of intermediate 1. In RPBE, another of the path's saddles or minima gives a larger value, which is the one given.", "eV": {"r²SCAN+rVV10": 0.26, "HSE06-D3(BJ)": 0.31, "rev-vdW-DF2": 0.15, "RPBE": 0.16, "ωB97M-V": 0.25}, "agreement": "The slab's 4 methods with dispersion span 0.16 eV, or 62% of r²SCAN+rVV10's value.", "zero_point_term_to_add_eV": {"r²SCAN+rVV10": -0.02}}, {"quantity": "largest rise", "definition": "Each method's own largest rise from one state to a later one, between the reactants and the products, among the states that it calculated. In r²SCAN+rVV10 it's from the path's start to the saddle.", "eV": {"r²SCAN+rVV10": 1.31, "HSE06-D3(BJ)": 1.26, "rev-vdW-DF2": 1.32, "RPBE": 2.18, "ωB97M-V": 1.35}, "agreement": "The slab's 4 methods with dispersion span 0.09 eV, or 7% of r²SCAN+rVV10's value.", "zero_point_term_to_add_eV": {"r²SCAN+rVV10": -0.04}}, {"quantity": "adsorption energy", "definition": "The energy of the path's start less that of the reactants apart. It's negative where the gas binds, before it reacts. Only places near the reacting sites were searched.", "eV": {"r²SCAN+rVV10": -0.87, "HSE06-D3(BJ)": -1.13, "rev-vdW-DF2": -0.65, "RPBE": 0.57, "ωB97M-V": -0.95}, "agreement": "The slab's 4 methods with dispersion agree on the sign, and span 0.48 eV, or 55% of r²SCAN+rVV10's value. RPBE, without dispersion, has the opposite sign to r²SCAN+rVV10."}, {"quantity": "reaction energy", "definition": "The energy of the path's end less that of the reactants apart. It's negative where the step releases energy. The product is the minimum in which this path ends, and may not be the lowest.", "eV": {"r²SCAN+rVV10": 0.26, "HSE06-D3(BJ)": -0.07, "rev-vdW-DF2": 0.53, "RPBE": 1.97, "ωB97M-V": 0.23}, "agreement": "The slab's 4 methods with dispersion disagree on the sign, and span 0.60 eV, or 231% of r²SCAN+rVV10's value. RPBE, without dispersion, has the same sign as r²SCAN+rVV10."}], "notes": ["Where two minima follow each other on the path, the saddle between them wasn't located. They can differ in conformation or in bonding.", "A separate search over sites and conformers found no product of this equation alone that lies more than 0.05 eV below this path's.", "No rate is given, since the barrier or the vibrations that were calculated don't support one."], "states": {"about": "All of these are r²SCAN+rVV10's, unless a key names another method. An atom's number is its place in the cell, and a bonded neighbour is any atom within about 1.3 times the sum of the covalent radii, which at a saddle can be a mere contact. Energies count from the surface before the step, with any arriving gas far away. An imaginary wavenumber is from DFT's curvature along a direction that the optimiser's model gave, so its size is a lower limit. A slab's gap and edges are those of the whole thin slab at its k-points, surface states and underside included, so they aren't the material's own. Where a molecule has no bound empty level, its LUMO is a state of its box. The dipole is the whole cell's, and is positive where its positive end is on top.", "in_order": [{"state": "the surface before the step", "is": "a minimum", "lengths_Å": {"O90–Mg74": 2.1}, "bonded_neighbours_Å": {"Mg74": "O58 2.08, O90 2.10, O89 2.10, O85 2.10, O86 2.10", "O90": "Mg74 2.10, Mg79 2.10, Mg78 2.10, Mg75 2.10, Mg42 2.12"}, "bader_charges_e": {"Mg74": 1.74, "O90": -1.74}, "gap_eV": {"r²SCAN+rVV10": 4.09, "HSE06-D3(BJ)": 4.89}, "band_edges_from_the_vacuum_eV": {"r²SCAN+rVV10": {"highest_filled": -5.45, "lowest_empty": -1.36}, "HSE06-D3(BJ)": {"highest_filled": -6.1, "lowest_empty": -1.22}}, "dipole_e_Å": 0.0}, {"state": "the arriving gas", "is": "a molecule of SiC₅H₁₅N", "lengths_Å": {"Si97–N111": 1.73}, "bonded_neighbours_Å": {"Si97": "N111 1.73, C102 1.87, C98 1.87, C106 1.88", "N111": "C112 1.45, C110 1.45, Si97 1.73"}, "bader_charges_e": {"Si97": 3.02, "N111": -1.51}, "homo_lumo_gap_eV": {"r²SCAN+rVV10": 4.76, "HSE06-D3(BJ)": 5.13}}, {"state": "the path's start", "is": "a minimum", "energy_eV": -0.87, "lengths_Å": {"Si97–O90": 3.49, "N111–Mg74": 2.46, "Si97–N111": 1.78, "O90–Mg74": 2.12}, "bonded_neighbours_Å": {"Mg74": "O85 2.11, O86 2.12, O89 2.12, O90 2.12, O58 2.22, N111 2.46", "O90": "Mg79 2.09, Mg75 2.10, Mg78 2.10, Mg42 2.12, Mg74 2.12", "Si97": "N111 1.78, C102 1.87, C106 1.87, C98 1.88", "N111": "C112 1.47, C110 1.47, Si97 1.78, Mg74 2.46"}, "bader_charges_e": {"Mg74": 1.75, "O90": -1.72, "Si97": 2.99, "N111": -1.5, "sum over the atoms from the gas": -0.09}, "gap_eV": {"r²SCAN+rVV10": 4.05, "HSE06-D3(BJ)": 4.82}, "dipole_e_Å": 0.34}, {"state": "the saddle", "is": "a saddle", "energy_eV": 0.44, "lengths_Å": {"Si97–O90": 1.9, "N111–Mg74": 2.13, "Si97–N111": 1.96, "O90–Mg74": 2.23}, "angles_deg": {"N111–Si97–O90": 85, "Mg74–O90–Si97": 99, "Si97–N111–Mg74": 101, "O90–Mg74–N111": 74}, "imaginary_wavenumber_per_cm": 56, "bonded_neighbours_Å": {"Mg74": "O85 2.07, O89 2.14, O86 2.14, O90 2.23, O58 2.25, N111 2.13", "O90": "Si97 1.90, Mg79 2.19, Mg78 2.21, Mg74 2.23, Mg75 2.27", "Si97": "O90 1.90, C106 1.91, C98 1.94, C102 1.97, N111 1.96", "N111": "C112 1.46, C110 1.46, Si97 1.96, Mg74 2.13"}, "bader_charges_e": {"Mg74": 1.74, "O90": -1.72, "Si97": 2.99, "N111": -1.41, "sum over the atoms from the gas": -0.13}, "gap_eV": {"r²SCAN+rVV10": 3.15, "HSE06-D3(BJ)": 3.84}, "dipole_e_Å": -0.39, "other_bonds_since_the_reactants": "Mg75–C106, Mg79–C102 and Mg79–H104 formed, and Mg42–O90 parted"}, {"state": "intermediate 1", "is": "a minimum", "energy_eV": 0.18, "lengths_Å": {"Si97–O90": 1.73, "N111–Mg74": 2.17, "Si97–N111": 2.03, "O90–Mg74": 2.24}, "bonded_neighbours_Å": {"Mg74": "O85 2.04, O89 2.14, O86 2.14, O58 2.22, O90 2.24, N111 2.17", "O90": "Si97 1.73, Mg79 2.19, Mg78 2.23, Mg75 2.23, Mg74 2.24, Mg42 2.56", "Si97": "O90 1.73, C106 1.94, C98 1.94, C102 2.04, N111 2.03", "N111": "C110 1.47, C112 1.47, Si97 2.03, Mg74 2.17"}, "bader_charges_e": {"Mg74": 1.74, "O90": -1.75, "Si97": 3.01, "N111": -1.38, "sum over the atoms from the gas": -0.12}, "gap_eV": {"r²SCAN+rVV10": 3.16, "HSE06-D3(BJ)": 3.81}, "dipole_e_Å": -0.24, "other_bonds_since_the_reactants": "Mg79–C102 formed, and Mg42–O90 parted"}, {"state": "the path's end", "is": "a minimum", "energy_eV": 0.26, "lengths_Å": {"Si97–O90": 1.7, "N111–Mg74": 2.08, "Si97–N111": 2.93, "O90–Mg74": 2.37}, "bonded_neighbours_Å": {"Mg74": "O85 2.04, O89 2.14, O86 2.14, O90 2.37, O58 2.38, N111 2.08", "O90": "Si97 1.70, Mg79 2.19, Mg75 2.26, Mg78 2.26, Mg74 2.37", "Si97": "O90 1.70, C98 1.87, C106 1.87, C102 1.91", "N111": "C112 1.44, C110 1.44, Mg74 2.08"}, "bader_charges_e": {"Mg74": 1.74, "O90": -1.75, "Si97": 3.02, "N111": -1.24, "sum over the atoms from the gas": -0.12}, "gap_eV": {"r²SCAN+rVV10": 1.87, "HSE06-D3(BJ)": 2.54}, "dipole_e_Å": -0.35, "other_bonds_since_the_reactants": "Mg79–C102 formed, and Mg42–O90 parted"}]}, "structures": {"about": "Positions in Å of the reacting groups and the atoms that hold them, with the vacuum along +z. The slab is periodic in its plane, so two bonded atoms may be printed a cell apart. The minima and saddles are r²SCAN+rVV10's.", "the path's start": "Mg42 7.39 4.43 8.13; O58 5.91 2.96 8.14; Mg74 5.91 2.95 10.36; Mg75 5.92 5.92 10.20; Mg78 8.88 2.96 10.20; Mg79 8.88 5.93 10.18; O85 4.41 1.46 10.23; O86 4.42 4.46 10.24; O89 7.41 1.46 10.24; O90 7.41 4.45 10.25; Si97 6.81 3.86 13.63; C98 6.62 3.66 15.49; H99 6.87 2.65 15.83; H100 7.31 4.34 16.00; H101 5.61 3.90 15.83; C102 8.57 3.39 13.19; H103 9.19 3.28 14.09; H104 9.06 4.14 12.56; H105 8.61 2.43 12.66; C106 6.35 5.62 13.20; H107 5.39 5.66 12.67; H108 7.10 6.11 12.57; H109 6.23 6.23 14.10; C110 5.96 1.33 13.13; N111 5.70 2.74 12.80; C112 4.29 3.02 13.13; H113 6.97 1.05 12.82; H114 5.25 0.71 12.58; H115 5.83 1.12 14.20; H116 4.01 4.02 12.82; H117 4.07 2.88 14.19; H118 3.66 2.30 12.58", "the saddle": "Mg42 7.39 4.44 8.03; O58 5.94 2.99 8.16; Mg74 5.87 2.91 10.40; Mg75 5.86 5.98 10.29; Mg78 8.92 2.91 10.23; Mg79 8.93 5.95 10.31; O85 4.41 1.45 10.22; O86 4.42 4.47 10.22; O89 7.43 1.47 10.19; O90 7.43 4.44 10.84; Si97 7.20 4.58 12.72; C98 7.62 4.02 14.53; H99 8.53 3.42 14.58; H100 7.82 4.92 15.12; H101 6.84 3.46 15.05; C102 8.82 5.71 12.77; H103 9.02 6.00 13.80; H104 8.71 6.67 12.25; H105 9.73 5.21 12.42; C106 5.89 5.96 12.93; H107 4.94 5.84 12.41; H108 6.30 6.94 12.67; H109 5.63 6.00 13.99; C110 6.62 1.77 13.02; N111 6.04 3.01 12.52; C112 4.73 3.15 13.17; H113 7.66 1.66 12.70; H114 6.06 0.90 12.64; H115 6.60 1.70 14.12; H116 4.16 3.96 12.73; H117 4.81 3.33 14.25; H118 4.16 2.22 13.03", "the path's end": "Mg42 7.38 4.43 8.03; O58 5.94 2.99 8.15; Mg74 5.80 2.84 10.52; Mg75 5.84 5.99 10.24; Mg78 8.94 2.89 10.24; Mg79 8.97 6.01 10.25; O85 4.38 1.42 10.15; O86 4.44 4.47 10.22; O89 7.42 1.48 10.22; O90 7.47 4.51 10.78; Si97 7.63 4.68 12.46; C98 8.47 3.17 13.19; H99 8.28 2.26 12.62; H100 9.54 3.33 13.29; H101 8.06 2.97 14.18; C102 8.96 6.00 12.84; H103 8.96 6.01 13.93; H104 8.72 7.02 12.54; H105 9.98 5.76 12.54; C106 6.13 5.51 13.19; H107 5.22 5.33 12.62; H108 6.29 6.59 13.28; H109 5.92 5.11 14.19; C110 5.87 1.28 13.03; N111 5.57 2.61 12.57; C112 4.24 2.91 13.03; H113 6.85 0.94 12.70; H114 5.12 0.52 12.68; H115 5.85 1.18 14.14; H116 3.90 3.89 12.70; H117 4.14 2.90 14.14; H118 3.48 2.16 12.68"}, "notes_on_the_results": {"doubts": ["Si97–N111 parted between intermediate 1 and the path's end, where no saddle was located, so the saddles given are those of other parts of the step."]}, "run_times": ["search for the step's paths with the learned potential PET-MAD and D3(BJ) (118 atoms): 3,098 s on 16 vCPUs (Intel Xeon).", "first guesses at the step's saddles with the learned potential PET-MAD and D3(BJ) (118 atoms): 502 s on 16 vCPUs (AMD EPYC).", "searches for saddles and their ends with a learned potential, and not DFT, 3 runs (118 atoms): 8 to 254 s each on one shared H100.", "turning groups about their bonds, with no energies: 3 s on 4 vCPUs (AMD EPYC).", "relaxations with a learned potential, and not DFT, 2 runs (118 atoms): 22 to 89 s each on one shared H100.", "checks of the proposed structures with the learned potential PET-MAD and D3(BJ), 2 runs (118 atoms): 17 to 132 s each on 8 vCPUs (AMD EPYC, Intel Xeon).", "r²SCAN+rVV10 relaxation in our DFT code, with the learned potential PET-MAD choosing the steps, 6 runs (96 to 118 atoms): 33 to 72 s each on 16 vCPUs (AMD EPYC, Intel Xeon).", "r²SCAN+rVV10 single point in our DFT code, with a search for lower electronic states, 10 runs (96 to 118 atoms): 48 to 149 s each on 16 vCPUs (AMD EPYC, Intel Xeon).", "r²SCAN+rVV10 relaxation of a molecule in our DFT code, with the learned potential PET-MAD choosing the steps (22 atoms): 37 s on 8 vCPUs (AMD EPYC).", "r²SCAN+rVV10 single point of a molecule in our DFT code, with a search for lower electronic states (22 atoms): 52 s on 8 vCPUs (AMD EPYC).", "r²SCAN+rVV10 search for saddles and their ends in our DFT code, with the learned potential PET-MAD choosing the steps (118 atoms): 2,520 s on 16 vCPUs (Intel Xeon).", "search for the lowest product with the learned potential PET-MAD and D3(BJ) (118 atoms): 280 s on 16 vCPUs (AMD EPYC).", "rev-vdW-DF2 single point of a molecule in our DFT code, with a search for lower electronic states (22 atoms): 30 s on 8 vCPUs (AMD EPYC).", "RPBE single point of a molecule in our DFT code, with a search for lower electronic states (22 atoms): 18 s on 8 vCPUs (AMD EPYC).", "HSE06-D3(BJ) single point of a molecule in our DFT code, with a search for lower electronic states (22 atoms): 15 s on one H200.", "ωB97M-V single point of a molecule in our DFT code, with a search for lower electronic states (22 atoms): 19 s on one H200.", "rev-vdW-DF2 single point in our DFT code, with a search for lower electronic states, 2 runs (96 to 118 atoms): 35 to 152 s each on 16 vCPUs (AMD EPYC, Intel Xeon).", "RPBE single point in our DFT code, with a search for lower electronic states, 2 runs (96 to 118 atoms): 22 to 29 s each on 16 vCPUs (AMD EPYC).", "HSE06-D3(BJ) single point in our DFT code, with a search for lower electronic states, 2 runs (96 to 118 atoms): 11 to 13 s each on one H200.", "ωB97M-V single point in our DFT code, with a search for lower electronic states, 2 runs (96 to 118 atoms): 21 to 27 s each on one H200.", "rev-vdW-DF2 single points on 3 structures in our DFT code, with a search for lower electronic states (118 atoms): 190 s on 16 vCPUs (AMD EPYC).", "RPBE single points on 3 structures in our DFT code, with a search for lower electronic states (118 atoms): 72 s on 16 vCPUs (AMD EPYC).", "HSE06-D3(BJ) single points on 3 structures in our DFT code, with a search for lower electronic states (118 atoms): 38 s on one H200.", "ωB97M-V single points on 3 structures in our DFT code, with a search for lower electronic states (118 atoms): 81 s on one H200.", "r²SCAN+rVV10 force constants by finite differences in our DFT code, 5 runs (96 to 118 atoms): 347 to 4,820 s each on 16 vCPUs (AMD EPYC, Intel Xeon).", "r²SCAN+rVV10 force constants by finite differences in our DFT code (22 atoms): 278 s on 8 vCPUs (AMD EPYC)."]}